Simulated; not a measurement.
{"material": "amorphous Sn₀.₇Al₀.₃O₁.₈₅ on Si", "family": "amorphous insulators on silicon, germanium and other cubic channels", "design": {"channel": "Si", "host": "Sn", "guest": "Al", "share": 0.3, "nitrogen": 0}, "what": "one periodic stack of amorphous Sn₀.₇Al₀.₃O₁.₈₅ and Si(001), with two interfaces", "formula": "Al14Sn32O101Si88", "method": "A stack is periodic, with two abrupt interfaces on Si(001), and has no native oxide, interlayer, hydrogen or fixed charge. The insulator has just enough extra anions to take the electrons of the faces' cut bonds. The insulator was melted and quenched between the faces by the learned potential PET-MAD, with every mass set to 25 u, under restraints that keep the channel whole, its back bonds free of anions, the anions apart and the film unpolarised. Then r²SCAN relaxed it for up to about eight steps at one k-point, with the channel's inner planes held, and lined up the two sides by the potentials at their atoms. The insulator's edges are medians over 6 cells of the glass alone, which PET-MAD quenched and r²SCAN relaxed. They are from PBE0 with 1/ε∞ of exact exchange, in one snapshot of PET-MAD's zero-point and 300 K vibrations. The channel's edges are HSE06's at r²SCAN's lattice, with the valence edge raised as spin–orbit coupling raises r²SCAN's. The code is our DFT code, but for the channel's lattice and spin–orbit shift and the glass's ε∞, which are VASP's.", "check_against_measurements": {"summary": "This method failed its check, against internal photoemission from one group on 12 channels and photoemission from seven groups on silicon. Between channels, a change in the insulator's conduction edge over the channel's valence edge was 0.68 eV off (root mean square), where 0.5 was allowed and predicting no change gives 0.70. A change of insulator was 0.69 eV off for electrons, against 0.64, and 0.87 for holes, against 0.92. Without silica, both were about twice as far off as predicting no change. Against internal photoemission, the conduction edges of insulators other than silica lay 0.5 eV too low on silicon, on average, and 0.5 eV too high on germanium. Barriers for holes were 0.7 eV too high on average, and Al₂O₃'s and HfO₂'s on silicon 0.9 to 2.3 eV too high. Nine of the alloy channels weren't compared, SiGe among them. The channel's gap, which the barrier for electrons subtracts, is unchecked, as are the density, the permittivity and the bonds.", "properties": {}}, "caveats": ["The potential feels no long-range field, and it sets where the ions near the interface end up, and so the interface's dipole. Melting eight pairs again in r²SCAN moved their mean barriers by up to 0.7 eV, and the standard errors leave that out.", "A stack has a gap if r²SCAN gives it over 0.3 eV at its one k-point. The others are averaged in, and the mean is unsound if they are the majority.", "By our own rule, a cell is partly crystallised if its cations' strongest Bragg peak is over half a perfect crystal's. Glassy ones have 0.15 to 0.4 of it, and some lie between.", "The hybrid's gaps of these glasses can miss those of real films by about 2 eV either way. Silica's is 9.9 eV against a measured 8.9 (Afanas'ev and Stesmans, 2000)."], "this_stack": {"electron_barrier_ev": -0.598, "hole_barrier_ev": 3.223, "r2scan_gap_at_one_k_point_ev": 0.507}, "mean_of_all_stacks": {"electron_barrier_ev": null, "hole_barrier_ev": null, "percent_with_a_gap": 20.0}, "partly_crystallised": false, "strongest_bragg_peak_of_the_cations": 0.191, "mean_atom_of_the_channel_faces": {"bonds_to_insulator_anions": 2.188, "bonds_to_insulator_cations": 0.0, "bonds_along_the_face": 0.0, "share_with_under_four_bonds": 0.0}, "largest_force_left_ev_angstrom": 0.239, "quench_ps": 14.7, "structure_from_learned_potential": {"lattice_angstrom": [[10.88, 0.0, 0.0], [0.0, 10.88, 0.0], [0.0, 0.0, 31.893]], "sites_fractional": [["Si", 0.9891, 0.971, 0.4314], ["Si", 0.2676, 0.2731, 0.4315], ["Si", 0.936, 0.5104, 0.4383], ["Si", 0.267, 0.7554, 0.4247], ["Si", 0.4169, 0.9797, 0.4517], ["Si", 0.7762, 0.2663, 0.4299], ["Si", 0.4814, 0.4691, 0.424], ["Si", 0.7628, 0.785, 0.4308], ["Si", 0.1344, 0.3744, 0.3852], ["Si", 0.3701, 0.1138, 0.3921], ["Si", 0.1229, 0.8674, 0.384], ["Si", 0.3744, 0.6141, 0.3833], ["Si", 0.6272, 0.3613, 0.3846], ["Si", 0.8885, 0.1257, 0.3879], ["Si", 0.6381, 0.8674, 0.3797], ["Si", 0.854, 0.6337, 0.3846], ["Si", 0.0035, 0.2504, 0.3424], ["Si", 0.2472, 0.9996, 0.3434], ["Si", 0.9958, 0.7448, 0.3419], ["Si", 0.2494, 0.4988, 0.3397], ["Si", 0.4955, 0.2386, 0.3441], ["Si", 0.7564, 0.0074, 0.3423], ["Si", 0.4988, 0.747, 0.3417], ["Si", 0.7425, 0.4971, 0.3416], ["Si", 0.125, 0.125, 0.2985], ["Si", 0.375, 0.375, 0.2985], ["Si", 0.125, 0.625, 0.2985], ["Si", 0.375, 0.875, 0.2985], ["Si", 0.625, 0.125, 0.2985], ["Si", 0.875, 0.375, 0.2985], ["Si", 0.625, 0.625, 0.2985], ["Si", 0.875, 0.875, 0.2985], ["Si", 0.0, 0.0, 0.2558], ["Si", 0.25, 0.25, 0.2558], ["Si", 0.0, 0.5, 0.2558], ["Si", 0.25, 0.75, 0.2558], ["Si", 0.5, 0.0, 0.2558], ["Si", 0.75, 0.25, 0.2558], ["Si", 0.5, 0.5, 0.2558], ["Si", 0.75, 0.75, 0.2558], ["Si", 0.125, 0.375, 0.2132], ["Si", 0.375, 0.125, 0.2132], ["Si", 0.125, 0.875, 0.2132], ["Si", 0.375, 0.625, 0.2132], ["Si", 0.625, 0.375, 0.2132], ["Si", 0.875, 0.125, 0.2132], ["Si", 0.625, 0.875, 0.2132], ["Si", 0.875, 0.625, 0.2132], ["Si", 0.0, 0.25, 0.1706], ["Si", 0.25, 0.0, 0.1706], ["Si", 0.0, 0.75, 0.1706], ["Si", 0.25, 0.5, 0.1706], ["Si", 0.5, 0.25, 0.1706], ["Si", 0.75, 0.0, 0.1706], ["Si", 0.5, 0.75, 0.1706], ["Si", 0.75, 0.5, 0.1706], ["Si", 0.125, 0.125, 0.1279], ["Si", 0.375, 0.375, 0.1279], ["Si", 0.125, 0.625, 0.1279], ["Si", 0.375, 0.875, 0.1279], ["Si", 0.625, 0.125, 0.1279], ["Si", 0.875, 0.375, 0.1279], ["Si", 0.625, 0.625, 0.1279], ["Si", 0.875, 0.875, 0.1279], ["Si", 0.9996, 0.9996, 0.0854], ["Si", 0.2592, 0.2395, 0.0865], ["Si", 0.9995, 0.5044, 0.0886], ["Si", 0.2532, 0.7455, 0.0843], ["Si", 0.5006, 0.0048, 0.0848], ["Si", 0.7474, 0.2468, 0.0855], ["Si", 0.5004, 0.5017, 0.0834], ["Si", 0.7587, 0.7436, 0.0846], ["Si", 0.1241, 0.3705, 0.0541], ["Si", 0.382, 0.126, 0.0378], ["Si", 0.1268, 0.8739, 0.0443], ["Si", 0.3735, 0.6217, 0.0378], ["Si", 0.631, 0.3755, 0.0423], ["Si", 0.8612, 0.1115, 0.0437], ["Si", 0.6238, 0.8689, 0.0482], ["Si", 0.8904, 0.6232, 0.0411], ["Si", 0.9913, 0.2604, 0.0111], ["Si", 0.2728, 0.97, 0.001], ["Si", 0.9936, 0.771, 0.997], ["Si", 0.2459, 0.4607, 0.0029], ["Si", 0.4851, 0.2831, 0.9962], ["Si", 0.8156, 0.9958, 0.9793], ["Si", 0.4953, 0.772, 0.9994], ["Si", 0.7897, 0.4701, 0.002], ["Sn", 0.6396, 0.0244, 0.7989], ["O", 0.0942, 0.7082, 0.753], ["O", 0.5501, 0.7415, 0.8756], ["Sn", 0.1656, 0.585, 0.6971], ["Sn", 0.1375, 0.3371, 0.5266], ["Sn", 0.3349, 0.0452, 0.6818], ["O", 0.0249, 0.9229, 0.8018], ["Sn", 0.0266, 0.336, 0.7949], ["Al", 0.1274, 0.6954, 0.9059], ["O", 0.5383, 0.5292, 0.4655], ["O", 0.8753, 0.8627, 0.9918], ["Sn", 0.1488, 0.4143, 0.9027], ["O", 0.9844, 0.5556, 0.7009], ["O", 0.7543, 0.5335, 0.6801], ["Sn", 0.5057, 0.412, 0.5348], ["O", 0.8288, 0.7104, 0.6013], ["Sn", 0.6609, 0.076, 0.511], ["O", 0.4174, 0.4782, 0.8479], ["Al", 0.3043, 0.9587, 0.9035], ["O", 0.7218, 0.9716, 0.8551], ["Sn", 0.6641, 0.6301, 0.9144], ["O", 0.7326, 0.705, 0.7431], ["Al", 0.8126, 0.1385, 0.647], ["Sn", 0.2958, 0.4815, 0.7977], ["O", 0.1971, 0.2512, 0.4763], ["Sn", 0.2392, 0.7868, 0.6185], ["Al", 0.3619, 0.9714, 0.7892], ["O", 0.3198, 0.2414, 0.6978], ["O", 0.7334, 0.185, 0.4686], ["O", 0.915, 0.2413, 0.7523], ["O", 0.2429, 0.5762, 0.9068], ["Sn", 0.7449, 0.2543, 0.7273], ["O", 0.6756, 0.8415, 0.6571], ["O", 0.2041, 0.0817, 0.8843], ["O", 0.7077, 0.4156, 0.757], ["Al", 0.1129, 0.0334, 0.8396], ["O", 0.7857, 0.9811, 0.5413], ["O", 0.0545, 0.7277, 0.6469], ["Al", 0.0867, 0.6461, 0.506], ["Sn", 0.6149, 0.9065, 0.9057], ["O", 0.2455, 0.9378, 0.8281], ["O", 0.0951, 0.1905, 0.9842], ["O", 0.2789, 0.6537, 0.8241], ["O", 0.2699, 0.6301, 0.5938], ["O", 0.0232, 0.484, 0.6105], ["O", 0.6138, 0.2371, 0.5416], ["Al", 0.9195, 0.3603, 0.5925], ["O", 0.855, 0.3862, 0.4464], ["O", 0.8723, 0.8804, 0.4426], ["Sn", 0.1663, 0.7868, 0.8037], ["O", 0.96, 0.589, 0.4794], ["O", 0.5922, 0.5944, 0.6249], ["O", 0.0637, 0.7786, 0.5358], ["O", 0.5556, 0.9929, 0.4684], ["Sn", 0.8081, 0.3021, 0.8928], ["O", 0.8922, 0.9798, 0.6331], ["O", 0.522, 0.0215, 0.5554], ["Sn", 0.07, 0.1114, 0.9273], ["O", 0.3043, 0.0899, 0.7595], ["Al", 0.2929, 0.2447, 0.7513], ["O", 0.0597, 0.0011, 0.4748], ["O", 0.3881, 0.8435, 0.4325], ["Sn", 0.7278, 0.8922, 0.7155], ["O", 0.3691, 0.378, 0.9962], ["O", 0.1451, 0.4593, 0.9671], ["O", 0.9884, 0.0054, 0.8766], ["O", 0.6301, 0.7837, 0.5755], ["O", 0.302, 0.5724, 0.7404], ["O", 0.2976, 0.3095, 0.9102], ["Al", 0.6971, 0.6213, 0.5832], ["O", 0.9622, 0.5185, 0.7861], ["O", 0.1804, 0.948, 0.6403], ["O", 0.5014, 0.5359, 0.92], ["O", 0.8891, 0.3592, 0.9916], ["O", 0.1543, 0.4148, 0.836], ["O", 0.2677, 0.7332, 0.6824], ["Sn", 0.0227, 0.9051, 0.6686], ["O", 0.528, 0.4345, 0.6865], ["O", 0.0142, 0.5521, 0.8959], ["O", 0.3804, 0.3692, 0.4422], ["O", 0.7481, 0.5142, 0.8751], ["O", 0.0575, 0.7612, 0.8593], ["O", 0.7045, 0.7317, 0.4723], ["Sn", 0.3871, 0.3522, 0.6536], ["O", 0.6393, 0.5561, 0.5372], ["O", 0.52, 0.5435, 0.7784], ["O", 0.579, 0.9435, 0.7454], ["O", 0.7098, 0.2799, 0.6672], ["Al", 0.6558, 0.4372, 0.6445], ["O", 0.9159, 0.2386, 0.626], ["O", 0.0621, 0.7404, 0.9544], ["O", 0.2753, 0.797, 0.9005], ["O", 0.6843, 0.0727, 0.6195], ["Sn", 0.1749, 0.8972, 0.509], ["O", 0.8916, 0.36, 0.838], ["O", 0.4296, 0.8208, 0.6218], ["O", 0.7419, 0.5362, 0.961], ["O", 0.5739, 0.7509, 0.9573], ["Sn", 0.5692, 0.3747, 0.8009], ["O", 0.4802, 0.0039, 0.8235], ["Sn", 0.3882, 0.651, 0.8786], ["Sn", 0.4598, 0.8494, 0.5584], ["Al", 0.586, 0.654, 0.4957], ["Al", 0.3692, 0.7216, 0.726], ["O", 0.7854, 0.4662, 0.6037], ["Sn", 0.4645, 0.362, 0.899], ["Sn", 0.6199, 0.5618, 0.7256], ["O", 0.5114, 0.7014, 0.701], ["O", 0.3996, 0.1703, 0.6302], ["Sn", 0.9057, 0.5531, 0.8458], ["O", 0.0693, 0.4671, 0.42], ["Sn", 0.9665, 0.0578, 0.7588], ["O", 0.6795, 0.9836, 0.961], ["O", 0.2384, 0.4647, 0.6537], ["O", 0.1987, 0.7301, 0.4707], ["O", 0.0679, 0.1535, 0.8047], ["O", 0.0211, 0.2786, 0.9056], ["Sn", 0.8874, 0.8643, 0.8536], ["O", 0.5388, 0.2722, 0.9495], ["O", 0.2388, 0.3473, 0.579], ["Sn", 0.7608, 0.8999, 0.5973], ["O", 0.5348, 0.3584, 0.6093], ["O", 0.9678, 0.3162, 0.5423], ["O", 0.2182, 0.9935, 0.9542], ["O", 0.9047, 0.8303, 0.7117], ["O", 0.1754, 0.36, 0.7577], ["O", 0.3963, 0.3251, 0.784], ["O", 0.4579, 0.9869, 0.9125], ["O", 0.9025, 0.0749, 0.9499], ["O", 0.2774, 0.8859, 0.5625], ["O", 0.7759, 0.787, 0.9034], ["O", 0.7974, 0.0807, 0.7021], ["O", 0.8071, 0.9751, 0.7759], ["O", 0.3827, 0.8689, 0.9944], ["O", 0.4596, 0.7388, 0.5115], ["Sn", 0.9057, 0.5938, 0.6426], ["Al", 0.5503, 0.7372, 0.6468], ["Sn", 0.913, 0.6698, 0.7512], ["O", 0.5944, 0.3043, 0.8581], ["Sn", 0.5473, 0.1673, 0.5953], ["O", 0.1495, 0.5202, 0.5328], ["O", 0.64, 0.2005, 0.7772], ["O", 0.3164, 0.9999, 0.4884], ["Al", 0.1842, 0.4966, 0.5943], ["O", 0.8569, 0.7147, 0.8161], ["O", 0.0769, 0.0259, 0.712], ["O", 0.3307, 0.8286, 0.7639]]}, "structure_after_r2scan": {"lattice_angstrom": [[10.88, 0.0, 0.0], [0.0, 10.88, 0.0], [0.0, 0.0, 31.893]], "sites_fractional": [["Si", 0.986, 0.9729, 0.429], ["Si", 0.2626, 0.2747, 0.4293], ["Si", 0.9329, 0.5131, 0.4343], ["Si", 0.2648, 0.7576, 0.4223], ["Si", 0.4126, 0.9811, 0.4485], ["Si", 0.774, 0.2672, 0.4277], ["Si", 0.4762, 0.4707, 0.4235], ["Si", 0.7596, 0.7862, 0.4285], ["Si", 0.1317, 0.3755, 0.3832], ["Si", 0.366, 0.1158, 0.3906], ["Si", 0.1208, 0.8695, 0.383], ["Si", 0.3711, 0.6131, 0.3824], ["Si", 0.6237, 0.3639, 0.385], ["Si", 0.8871, 0.1273, 0.3871], ["Si", 0.6353, 0.8685, 0.3776], ["Si", 0.8502, 0.6359, 0.3816], ["Si", 0.0027, 0.2505, 0.3416], ["Si", 0.2463, 0.9994, 0.3425], ["Si", 0.9955, 0.7453, 0.3412], ["Si", 0.2481, 0.4978, 0.3385], ["Si", 0.4947, 0.24, 0.3438], ["Si", 0.7564, 0.0091, 0.3418], ["Si", 0.496, 0.7453, 0.3414], ["Si", 0.7405, 0.4955, 0.341], ["Si", 0.125, 0.125, 0.2985], ["Si", 0.375, 0.375, 0.2985], ["Si", 0.125, 0.625, 0.2985], ["Si", 0.375, 0.875, 0.2985], ["Si", 0.625, 0.125, 0.2985], ["Si", 0.875, 0.375, 0.2985], ["Si", 0.625, 0.625, 0.2985], ["Si", 0.875, 0.875, 0.2985], ["Si", 0.0, 0.0, 0.2558], ["Si", 0.25, 0.25, 0.2558], ["Si", 0.0, 0.5, 0.2558], ["Si", 0.25, 0.75, 0.2558], ["Si", 0.5, 0.0, 0.2558], ["Si", 0.75, 0.25, 0.2558], ["Si", 0.5, 0.5, 0.2558], ["Si", 0.75, 0.75, 0.2558], ["Si", 0.125, 0.375, 0.2132], ["Si", 0.375, 0.125, 0.2132], ["Si", 0.125, 0.875, 0.2132], ["Si", 0.375, 0.625, 0.2132], ["Si", 0.625, 0.375, 0.2132], ["Si", 0.875, 0.125, 0.2132], ["Si", 0.625, 0.875, 0.2132], ["Si", 0.875, 0.625, 0.2132], ["Si", 0.0, 0.25, 0.1706], ["Si", 0.25, 0.0, 0.1706], ["Si", 0.0, 0.75, 0.1706], ["Si", 0.25, 0.5, 0.1706], ["Si", 0.5, 0.25, 0.1706], ["Si", 0.75, 0.0, 0.1706], ["Si", 0.5, 0.75, 0.1706], ["Si", 0.75, 0.5, 0.1706], ["Si", 0.125, 0.125, 0.1279], ["Si", 0.375, 0.375, 0.1279], ["Si", 0.125, 0.625, 0.1279], ["Si", 0.375, 0.875, 0.1279], ["Si", 0.625, 0.125, 0.1279], ["Si", 0.875, 0.375, 0.1279], ["Si", 0.625, 0.625, 0.1279], ["Si", 0.875, 0.875, 0.1279], ["Si", 0.9986, 0.0017, 0.0845], ["Si", 0.2557, 0.2441, 0.0867], ["Si", 0.9961, 0.5092, 0.0887], ["Si", 0.2522, 0.7474, 0.0834], ["Si", 0.5001, 0.0082, 0.0852], ["Si", 0.7442, 0.2487, 0.0835], ["Si", 0.4998, 0.503, 0.0825], ["Si", 0.7606, 0.7429, 0.0847], ["Si", 0.1262, 0.3821, 0.0542], ["Si", 0.3836, 0.1329, 0.0389], ["Si", 0.1272, 0.8778, 0.0426], ["Si", 0.3732, 0.6241, 0.0366], ["Si", 0.6295, 0.3811, 0.0391], ["Si", 0.8644, 0.1171, 0.0413], ["Si", 0.6191, 0.8642, 0.0508], ["Si", 0.888, 0.625, 0.0394], ["Si", 0.988, 0.2751, 0.0141], ["Si", 0.2813, 0.9763, 0.0035], ["Si", 0.9899, 0.7759, 0.9971], ["Si", 0.2437, 0.4684, 0.0011], ["Si", 0.48, 0.2882, 0.9954], ["Si", 0.832, 0.0028, 0.9765], ["Si", 0.4961, 0.7765, 0.9994], ["Si", 0.7883, 0.476, 0.9983], ["Sn", 0.6231, 0.0319, 0.7967], ["O", 0.0865, 0.6993, 0.7595], ["O", 0.5439, 0.7541, 0.8757], ["Sn", 0.162, 0.5442, 0.7018], ["Sn", 0.1272, 0.345, 0.5232], ["Sn", 0.3398, 0.059, 0.6818], ["O", 0.0149, 0.9366, 0.7974], ["Sn", 0.0181, 0.3543, 0.7897], ["Al", 0.1171, 0.7162, 0.9044], ["O", 0.526, 0.5344, 0.4657], ["O", 0.8667, 0.8631, 0.9917], ["Sn", 0.1394, 0.4327, 0.9], ["O", 0.9826, 0.5762, 0.6975], ["O", 0.7491, 0.553, 0.6784], ["Sn", 0.4958, 0.4257, 0.5345], ["O", 0.817, 0.7241, 0.5982], ["Sn", 0.65, 0.0817, 0.5082], ["O", 0.4141, 0.4962, 0.85], ["Al", 0.3051, 0.9685, 0.9054], ["O", 0.7031, 0.975, 0.8513], ["Sn", 0.6584, 0.6376, 0.913], ["O", 0.7242, 0.7177, 0.7421], ["Al", 0.8005, 0.154, 0.644], ["Sn", 0.3049, 0.5091, 0.7999], ["O", 0.1889, 0.2562, 0.4739], ["Sn", 0.2237, 0.7881, 0.6208], ["Al", 0.3443, 0.9859, 0.7829], ["O", 0.3289, 0.2568, 0.6959], ["O", 0.7342, 0.1865, 0.4673], ["O", 0.8991, 0.2519, 0.7514], ["O", 0.2283, 0.594, 0.9013], ["Sn", 0.7305, 0.2623, 0.7256], ["O", 0.6669, 0.8532, 0.6561], ["O", 0.1844, 0.0697, 0.8843], ["O", 0.6904, 0.4229, 0.7545], ["Al", 0.0974, 0.0513, 0.8366], ["O", 0.7716, 0.9854, 0.5391], ["O", 0.0334, 0.7612, 0.6366], ["Al", 0.0801, 0.6519, 0.5022], ["Sn", 0.6142, 0.9148, 0.9066], ["O", 0.2309, 0.9604, 0.8216], ["O", 0.1019, 0.2147, 0.988], ["O", 0.2861, 0.6826, 0.8236], ["O", 0.2588, 0.6391, 0.5907], ["O", 0.0159, 0.4995, 0.6082], ["O", 0.5948, 0.245, 0.5363], ["Al", 0.9099, 0.3772, 0.59], ["O", 0.8544, 0.3878, 0.4425], ["O", 0.8711, 0.8792, 0.4396], ["Sn", 0.1569, 0.8022, 0.804], ["O", 0.956, 0.5936, 0.475], ["O", 0.5827, 0.6051, 0.6236], ["O", 0.0505, 0.7843, 0.5307], ["O", 0.5528, 0.9978, 0.464], ["Sn", 0.8442, 0.2305, 0.8854], ["O", 0.8826, 0.9974, 0.6298], ["O", 0.5068, 0.0285, 0.5521], ["Sn", 0.0992, 0.1341, 0.9342], ["O", 0.2908, 0.1032, 0.7508], ["Al", 0.2764, 0.2626, 0.7473], ["O", 0.0553, 0.007, 0.4724], ["O", 0.3882, 0.8442, 0.4287], ["Sn", 0.7211, 0.9049, 0.7143], ["O", 0.3606, 0.3787, 0.991], ["O", 0.1458, 0.472, 0.9636], ["O", 0.9431, 0.0564, 0.8607], ["O", 0.6139, 0.7963, 0.5768], ["O", 0.3004, 0.578, 0.7411], ["O", 0.2841, 0.3188, 0.9028], ["Al", 0.6865, 0.633, 0.5821], ["O", 0.9229, 0.5181, 0.7814], ["O", 0.186, 0.9546, 0.6462], ["O", 0.4922, 0.5469, 0.9218], ["O", 0.8894, 0.3649, 0.9889], ["O", 0.1503, 0.436, 0.8275], ["O", 0.2383, 0.7104, 0.6809], ["Sn", 0.0133, 0.926, 0.6661], ["O", 0.5236, 0.4485, 0.6841], ["O", 0.005, 0.5681, 0.888], ["O", 0.3772, 0.3679, 0.4407], ["O", 0.7115, 0.5385, 0.8638], ["O", 0.0536, 0.805, 0.8618], ["O", 0.6964, 0.7334, 0.4691], ["Sn", 0.3887, 0.3618, 0.6502], ["O", 0.6288, 0.5687, 0.5361], ["O", 0.5095, 0.5501, 0.7785], ["O", 0.5687, 0.9512, 0.7428], ["O", 0.7051, 0.2962, 0.6654], ["Al", 0.6533, 0.4525, 0.6434], ["O", 0.9036, 0.2519, 0.6217], ["O", 0.0535, 0.7488, 0.953], ["O", 0.2714, 0.8114, 0.9009], ["O", 0.6736, 0.0873, 0.6156], ["Sn", 0.1674, 0.9012, 0.5072], ["O", 0.8961, 0.3583, 0.8382], ["O", 0.414, 0.8254, 0.6222], ["O", 0.7481, 0.537, 0.9546], ["O", 0.5781, 0.7639, 0.9566], ["Sn", 0.5574, 0.3801, 0.8004], ["O", 0.4595, 0.0218, 0.8175], ["Sn", 0.3837, 0.6672, 0.8809], ["Sn", 0.4428, 0.857, 0.5588], ["Al", 0.5758, 0.6636, 0.4941], ["Al", 0.3475, 0.7291, 0.7218], ["O", 0.7778, 0.4823, 0.6016], ["Sn", 0.4575, 0.3709, 0.8998], ["Sn", 0.6097, 0.575, 0.725], ["O", 0.4953, 0.7103, 0.6991], ["O", 0.3868, 0.1833, 0.6253], ["Sn", 0.8787, 0.5509, 0.8433], ["O", 0.0677, 0.4714, 0.4168], ["Sn", 0.9573, 0.0731, 0.7582], ["O", 0.7005, 0.0076, 0.9534], ["O", 0.2338, 0.4626, 0.6501], ["O", 0.1966, 0.7333, 0.4682], ["O", 0.0768, 0.1743, 0.7982], ["O", 0.028, 0.2809, 0.904], ["Sn", 0.8752, 0.8802, 0.8515], ["O", 0.5288, 0.2729, 0.9476], ["O", 0.2271, 0.3538, 0.5752], ["Sn", 0.75, 0.9113, 0.5962], ["O", 0.5338, 0.3682, 0.6068], ["O", 0.9573, 0.3331, 0.5395], ["O", 0.2355, 0.0168, 0.9562], ["O", 0.8997, 0.84, 0.7093], ["O", 0.1494, 0.3775, 0.7425], ["O", 0.3753, 0.3412, 0.7823], ["O", 0.4589, 0.0001, 0.9086], ["O", 0.9403, 0.0502, 0.9454], ["O", 0.2602, 0.8923, 0.5627], ["O", 0.7729, 0.797, 0.9004], ["O", 0.7775, 0.0927, 0.6979], ["O", 0.7943, 0.9912, 0.7721], ["O", 0.3856, 0.8742, 0.9907], ["O", 0.4525, 0.7528, 0.51], ["Sn", 0.9025, 0.6154, 0.6403], ["Al", 0.5411, 0.7482, 0.6457], ["Sn", 0.9061, 0.6833, 0.7508], ["O", 0.5706, 0.3031, 0.8556], ["Sn", 0.5341, 0.176, 0.5909], ["O", 0.144, 0.5272, 0.529], ["O", 0.6241, 0.2081, 0.7745], ["O", 0.3122, 0.9964, 0.4856], ["Al", 0.1762, 0.5041, 0.5907], ["O", 0.8628, 0.7258, 0.815], ["O", 0.0525, 0.0549, 0.7076], ["O", 0.3103, 0.8444, 0.7569]]}, "definitions": "The barrier for holes is the channel's valence edge less the insulator's, and that for electrons is the insulator's conduction edge less the channel's. By our own rule, the glass's valence edge passes over one filled level for every 20 anions, which in oxides usually puts it 0.2 to 0.7 eV under the highest, and with nitrogen can put it further. Its conduction edge passes over up to as many empty levels that are spread over fewer than ten atoms.", "notes_on_the_results": {"why_null": "Most of this design's stacks have no gap, so charge can cross their interfaces and pin the line-up. The mean barriers are left null, as are those of each stack with no gap."}, "run_times": ["r²SCAN and HSE06 on the channel's crystal in our DFT code (8 atoms): 26 s on 16 vCPUs (Intel Xeon).", "melt, quench and vibrations of the glass with PET-MAD, 6 runs (114 atoms): 1,437 to 2,734 s each on 4 vCPUs (AMD EPYC, Intel Xeon).", "r²SCAN relaxation of the glass in our DFT code, 6 runs (114 atoms): 235 to 470 s each on 16 vCPUs (AMD EPYC, Intel Xeon).", "levels of the glass in our DFT code, once with HSE06 and twice with dielectric-dependent PBE0, 6 runs (114 atoms): 297 to 503 s each on 16 vCPUs (AMD EPYC, Intel Xeon).", "melt and quench of the insulator on the channel with PET-MAD, 10 runs (235 atoms): 622 to 3,189 s each on 16 vCPUs (AMD EPYC, Intel Xeon).", "r²SCAN relaxation of the stack in our DFT code, 10 runs (235 atoms): 167 to 335 s each on 16 vCPUs (AMD EPYC, Intel Xeon)."]}